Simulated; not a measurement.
{"material": "Hf0.5Zr0.5O2 with Sc on 12.5% of the cation sites and Ta on 12.5% of the cation sites, stress-free", "series": ["Hf0.5Zr0.5O2 with 4 X on cation sites and 4 Ta on cation sites, in a cell of 32 formula units, stress-free: the element X changes", "Hf0.5Zr0.5O2 with n Sc on cation sites and n Ta on cation sites, in a cell of 32 formula units, stress-free: the number n changes", "Fluorite oxides with 4 Sc on cation sites and 4 Ta on cation sites, in a cell of 32 formula units, stress-free: the host changes"], "method": "Plane-wave PAW DFT in our DFT code, with static nuclei, in a neutral periodic cell of 32 formula units, Hf12Zr12Sc4Ta4O64. Structures were searched with the learned potential PET-MAD, which also proposed the steps, and relaxed on r²SCAN+rVV10's forces at the k-point (¼, ¼, ¼). Values in r²SCAN, PBEsol and LDA are each relaxed again in that functional, on its own lattice, and HSE06's are single points on the r²SCAN+rVV10 structures. Energies, gaps and charges are taken on four k-points that include Γ, after a search for lower electronic states, which also tries spin in the main method, and in the others if the gap is narrow. A gap is between the last filled and the first empty level there, a defect's included. The smooth cutoff is centred at 570 eV, or 510 eV in HSE06. The cell's edges are free and its angles held, but for the monoclinic phase's own. The polar phase's long axis is a, its polar and spacer layers alternate along b, and its polar axis is c. Space groups are those of the pure oxides. Each phase was tested for a plateau by relaxing its atoms further, towards 0.001 eV/Å, and then its cell if they moved, and any fall of over 0.5 meV per formula unit was kept. The cations are in one fixed quasi-random arrangement. Coordinations are Hoppe's effective ones, with their weighted bond lengths. The search for the tetragonal phase leans against forms in which Hf and Zr lose their eighth bond, and of two searches for a sevenfold phase, one that keeps it whole is preferred to one that half collapses. Two cells' levels are lined up by the mean electrostatic potential at their O atoms. There is no vibrational, surface or interface energy.", "known_errors": ["The checks against measurements give mean differences, for r²SCAN+rVV10 unless another method is named. Our marks were set beforehand. A value's is in brackets, and changes between compositions or stresses have to be within 50% of their size, with 80% going the right way.", "The polar phase's lattice constants, against measured ones of HfO2 with Ce, Y or Zr and of ZrO2: 0.6% off on 16 values (mark 1%). This met our marks.", "The HSE06 gap, against a film of Hf0.5Zr0.5O2: 6% too high on 1 value (mark 10%). This met our marks.", "The tetragonal phase's energy over the monoclinic's at 0 K, against the heats of that change in hot HfO2 and ZrO2: 28% too high on 2 values (mark 30%); the change is 98% off. This missed our marks.", "Whether the dopants with which one lab found a high remanent polarisation (Y, La, Sr, Ba, Nd, Sm and Er) favour polar over monoclinic HfO2, at 6.25%, more than those with a low one (Al, Ga, In, Mg, Co and Ni): 42 of 42 pairs go the right way. This met our marks. The order within either group wasn't tested.", "Which way HfO2's phases move with more Y, Sr, Ba, Mg or Ce, against experiment: 5 of 6 go the right way. This met our marks. The wrong one is Mg's.", "Other dopants weren't checked, nor the effects of vacancies or strain.", "VASP's r²SCAN+rVV10 differs by 6% on 23 energies (of 36 meV per formula unit on average).", "In undoped crystals, on 33 energies (of 47 meV per formula unit on average), the differences from the RPA are 6% for r²SCAN+rVV10, 33% for r²SCAN, 13% for PBEsol, 35% for LDA and 50% for HSE06.", "A doped cell's stress-free phases are searched twice, the second time harder. So a lower form may remain.", "Another quasi-random arrangement of the dopants changed 84 energies between phases by 24% on average, and 28 meV per formula unit at most."], "energy_over_the_polar_phase_meV_per_formula_unit": {"monoclinic (P2₁/c)": {"r²SCAN+rVV10": -40.7, "r²SCAN": -56.7, "PBEsol": -58.1, "LDA": -46.8, "HSE06": -66.1, "methods_agree_on_the_sign": "yes"}, "antipolar orthorhombic (Pbca)": {"r²SCAN+rVV10": -17.0, "r²SCAN": -12.7, "PBEsol": -14.3, "LDA": -16.8, "HSE06": -9.9, "methods_agree_on_the_sign": "yes"}, "tetragonal (P4₂/nmc)": {"r²SCAN+rVV10": 51.3, "r²SCAN": 45.6, "PBEsol": 48.8, "LDA": 45.6, "HSE06": 48.1, "methods_agree_on_the_sign": "yes"}, "non-polar orthorhombic (Pbcn)": {"r²SCAN+rVV10": 52.8, "r²SCAN": 10.6, "PBEsol": 52.1, "LDA": 111.8, "HSE06": -17.3, "methods_agree_on_the_sign": "no"}}, "lowest_of_these": {"r²SCAN+rVV10": "monoclinic", "r²SCAN": "monoclinic", "PBEsol": "monoclinic", "LDA": "monoclinic", "HSE06": "monoclinic"}, "r²SCAN+rVV10_over_the_polar_phase_in_two_other_quasi_random_arrangements_searched_once_meV_per_formula_unit": [{"monoclinic": -45.9, "antipolar": -17.9, "tetragonal": 49.4, "Pbcn": 49.3}, {"monoclinic": -45.6, "antipolar": -16.1, "tetragonal": 43.6, "Pbcn": 40.5}], "changes": {"from": "Hf0.5Zr0.5O2, stress-free", "the monoclinic (P2₁/c) phase's energy over the polar phase's, in meV per formula unit": {"r²SCAN+rVV10": -1.8, "r²SCAN": -1.0, "PBEsol": -1.7, "LDA": -2.6, "HSE06": -0.5, "methods_agree_on_the_sign": "too close to tell"}, "the antipolar orthorhombic (Pbca) phase's energy over the polar phase's, in meV per formula unit": {"r²SCAN+rVV10": -0.2, "r²SCAN": 0.3, "PBEsol": -0.3, "LDA": -0.9, "HSE06": 0.6, "methods_agree_on_the_sign": "too close to tell"}, "the tetragonal (P4₂/nmc) phase's energy over the polar phase's, in meV per formula unit": {"r²SCAN+rVV10": -2.6, "r²SCAN": -10.8, "PBEsol": -1.7, "LDA": 6.4, "HSE06": -6.1, "methods_agree_on_the_sign": "no"}, "the non-polar orthorhombic (Pbcn) phase's energy over the polar phase's, in meV per formula unit": {"r²SCAN+rVV10": -35.5, "r²SCAN": -35.9, "PBEsol": -33.4, "LDA": -31.8, "HSE06": -36.8, "methods_agree_on_the_sign": "yes"}, "the polar phase's gap, in eV": {"r²SCAN+rVV10": -0.49, "r²SCAN": -0.48, "PBEsol": -0.44, "LDA": -0.47, "HSE06": -0.51, "methods_agree_on_the_sign": "yes"}, "the polar phase's last filled and first empty levels, in eV": {"HSE06": [0.11, -0.4]}}, "phases": {"polar orthorhombic (Pca2₁)": {"search": "PET-MAD relaxed 51 starts, of which 51 kept this phase, and r²SCAN+rVV10 refined 2.", "r²SCAN+rVV10": {"a_b_c_A": [5.229, 5.01, 5.041], "volume_per_cation_site_A3": 33.02, "by_element": {"Sc": {"coordination": 6.6, "bond_A": 2.153, "bader_charge_e": 2.13}, "Hf": {"coordination": 6.7, "bond_A": 2.129, "bader_charge_e": 2.73}, "Zr": {"coordination": 6.7, "bond_A": 2.14, "bader_charge_e": 2.69}, "Ta": {"coordination": 6.6, "bond_A": 2.042, "bader_charge_e": 3.04}, "O": {"coordination": 3.4, "bond_A": 2.121, "bader_charge_e": -1.34}}, "mean_anion_shifts_from_fluorite_A": {"tetragonal_along_a": 0.357, "polar_along_c": 0.285, "antipolar_along_c": 0.286}, "rms_shift_from_the_pure_phase_A": 0.07}, "r²SCAN": {"a_b_c_A": [5.248, 5.021, 5.057]}, "PBEsol": {"a_b_c_A": [5.222, 5.005, 5.035]}, "LDA": {"a_b_c_A": [5.175, 4.967, 4.991]}, "gap_eV": {"r²SCAN+rVV10": 4.09, "r²SCAN": 4.1, "PBEsol": 3.59, "LDA": 3.58, "HSE06": 5.21}}, "monoclinic (P2₁/c)": {"search": "PET-MAD relaxed 51 starts, of which 51 kept this phase, and r²SCAN+rVV10 refined 2.", "r²SCAN+rVV10": {"a_b_c_A": [5.248, 5.081, 5.181], "angles_deg": [90.0, 90.0, 99.2], "volume_per_cation_site_A3": 34.09, "by_element": {"Sc": {"coordination": 6.4, "bond_A": 2.14, "bader_charge_e": 2.12}, "Hf": {"coordination": 6.7, "bond_A": 2.125, "bader_charge_e": 2.72}, "Zr": {"coordination": 6.7, "bond_A": 2.135, "bader_charge_e": 2.68}, "Ta": {"coordination": 6.6, "bond_A": 2.041, "bader_charge_e": 3.04}, "O": {"coordination": 3.4, "bond_A": 2.119, "bader_charge_e": -1.33}}}, "r²SCAN": {"a_b_c_A": [5.286, 5.105, 5.176], "angles_deg": [90.0, 90.0, 99.4]}, "PBEsol": {"a_b_c_A": [5.256, 5.084, 5.168], "angles_deg": [90.0, 90.0, 99.6]}, "LDA": {"a_b_c_A": [5.199, 5.037, 5.136], "angles_deg": [90.0, 90.0, 99.5]}, "gap_eV": {"r²SCAN+rVV10": 3.89, "r²SCAN": 3.88, "PBEsol": 3.37, "LDA": 3.36, "HSE06": 4.98}, "last_filled_and_first_empty_levels'_shifts_from_the_polar_phase_eV": {"HSE06": [0.01, -0.22]}}, "antipolar orthorhombic (Pbca)": {"search": "PET-MAD relaxed 51 starts, of which 51 kept this phase, and r²SCAN+rVV10 refined 2.", "r²SCAN+rVV10": {"a_b_c_A": [5.212, 4.983, 5.044], "volume_per_cation_site_A3": 32.75, "by_element": {"Sc": {"coordination": 6.7, "bond_A": 2.159, "bader_charge_e": 2.13}, "Hf": {"coordination": 6.8, "bond_A": 2.132, "bader_charge_e": 2.73}, "Zr": {"coordination": 6.8, "bond_A": 2.142, "bader_charge_e": 2.69}, "Ta": {"coordination": 6.7, "bond_A": 2.047, "bader_charge_e": 3.04}, "O": {"coordination": 3.4, "bond_A": 2.123, "bader_charge_e": -1.34}}}, "r²SCAN": {"a_b_c_A": [5.222, 4.997, 5.059]}, "PBEsol": {"a_b_c_A": [5.206, 4.978, 5.038]}, "LDA": {"a_b_c_A": [5.167, 4.938, 4.994]}, "gap_eV": {"r²SCAN+rVV10": 4.05, "r²SCAN": 4.04, "PBEsol": 3.55, "LDA": 3.55, "HSE06": 5.17}, "last_filled_and_first_empty_levels'_shifts_from_the_polar_phase_eV": {"HSE06": [-0.09, -0.14]}}, "tetragonal (P4₂/nmc)": {"search": "PET-MAD relaxed 51 starts, of which 49 kept this phase, and r²SCAN+rVV10 refined 5.", "r²SCAN+rVV10": {"a_b_c_A": [5.185, 5.056, 5.055], "volume_per_cation_site_A3": 33.13, "by_element": {"Sc": {"coordination": 6.3, "bond_A": 2.148, "bader_charge_e": 2.14}, "Hf": {"coordination": 6.6, "bond_A": 2.133, "bader_charge_e": 2.74}, "Zr": {"coordination": 6.5, "bond_A": 2.14, "bader_charge_e": 2.69}, "Ta": {"coordination": 5.4, "bond_A": 1.985, "bader_charge_e": 3.02}, "O": {"coordination": 3.2, "bond_A": 2.115, "bader_charge_e": -1.34}}, "rms_shift_from_the_pure_phase_A": 0.21, "share_of_Hf_and_Zr_with_eight_bonds_of_those_that_vacancies_allow": 0.83}, "r²SCAN": {"a_b_c_A": [5.257, 5.062, 5.078]}, "PBEsol": {"a_b_c_A": [5.169, 5.05, 5.053]}, "LDA": {"a_b_c_A": [5.099, 5.013, 5.004]}, "gap_eV": {"r²SCAN+rVV10": 4.4, "r²SCAN": 4.37, "PBEsol": 3.87, "LDA": 3.85, "HSE06": 5.55}, "last_filled_and_first_empty_levels'_shifts_from_the_polar_phase_eV": {"HSE06": [-0.17, 0.17]}}, "non-polar orthorhombic (Pbcn)": {"search": "PET-MAD relaxed 51 starts, of which 51 kept this phase, and r²SCAN+rVV10 refined 2.", "r²SCAN+rVV10": {"a_b_c_A": [5.698, 4.902, 5.193], "volume_per_cation_site_A3": 36.26, "by_element": {"Sc": {"coordination": 5.8, "bond_A": 2.106, "bader_charge_e": 2.14}, "Hf": {"coordination": 5.8, "bond_A": 2.078, "bader_charge_e": 2.73}, "Zr": {"coordination": 5.8, "bond_A": 2.091, "bader_charge_e": 2.7}, "Ta": {"coordination": 5.7, "bond_A": 1.983, "bader_charge_e": 3.05}, "O": {"coordination": 2.9, "bond_A": 2.071, "bader_charge_e": -1.34}}}, "r²SCAN": {"a_b_c_A": [5.727, 4.904, 5.212]}, "PBEsol": {"a_b_c_A": [5.699, 4.9, 5.187]}, "LDA": {"a_b_c_A": [5.616, 4.884, 5.132]}, "gap_eV": {"r²SCAN+rVV10": 4.63, "r²SCAN": 4.61, "PBEsol": 4.11, "LDA": 4.14, "HSE06": 5.75}, "last_filled_and_first_empty_levels'_shifts_from_the_polar_phase_eV": {"HSE06": [-0.35, 0.19]}}}, "r²SCAN+rVV10_structure_of_the_polar_phase": {"cell_A": [[10.458, 0.0, 0.0], [0.0, 10.021, 0.0], [0.0, 0.0, 10.082]], "fractional_positions": {"Sc": "0.0155 0.0069 0.0025; 0.4860 0.2438 0.2560; 0.5190 0.5028 0.5005; 0.7687 0.7478 0.0030", "Hf": "0.0177 0.0089 0.5002; 0.9864 0.2385 0.7522; 0.0149 0.5074 0.5004; 0.9823 0.7432 0.2498; 0.2712 0.2416 0.4977; 0.2654 0.7398 0.5001; 0.4849 0.2413 0.7490; 0.5169 0.5084 0.0002; 0.4843 0.7391 0.2503; 0.7353 0.0076 0.7549; 0.7656 0.2397 0.9990; 0.7650 0.2398 0.4984", "Zr": "0.9865 0.2399 0.2508; 0.0117 0.5086 0.0008; 0.9800 0.7446 0.7534; 0.2356 0.0102 0.2466; 0.2333 0.0098 0.7504; 0.2656 0.2393 0.9992; 0.2332 0.5071 0.7511; 0.2645 0.7441 0.9976; 0.5165 0.0105 0.0020; 0.5153 0.0099 0.4947; 0.7351 0.0107 0.2470; 0.7646 0.7410 0.4971", "Ta": "0.2337 0.5092 0.2499; 0.4830 0.7386 0.7479; 0.7299 0.5101 0.2475; 0.7324 0.5098 0.7497", "O": "0.1331 0.1493 0.1268; 0.1192 0.1447 0.3759; 0.1335 0.1459 0.6237; 0.1199 0.1476 0.8733; 0.0685 0.4162 0.1893; 0.1860 0.4125 0.4240; 0.0653 0.4090 0.6797; 0.1841 0.4127 0.9334; 0.1387 0.6401 0.1296; 0.1155 0.6424 0.3742; 0.1337 0.6425 0.6241; 0.1138 0.6441 0.8771; 0.0694 0.9080 0.1837; 0.1860 0.9099 0.4346; 0.0667 0.9105 0.6792; 0.1869 0.9121 0.9305; 0.3814 0.1106 0.1252; 0.3686 0.1030 0.3757; 0.3842 0.1037 0.6254; 0.3702 0.1060 0.8738; 0.3137 0.3528 0.1860; 0.4358 0.3366 0.4384; 0.3174 0.3396 0.6813; 0.4351 0.3418 0.9301; 0.3819 0.6011 0.1260; 0.3579 0.6035 0.3699; 0.3913 0.6109 0.6260; 0.3676 0.6077 0.8728; 0.3209 0.8401 0.1760; 0.4348 0.8346 0.4304; 0.3188 0.8334 0.6860; 0.4387 0.8355 0.9207; 0.6350 0.1455 0.1233; 0.6211 0.1463 0.3760; 0.6337 0.1406 0.6271; 0.6171 0.1493 0.8751; 0.5735 0.4138 0.1801; 0.6896 0.4107 0.4193; 0.5740 0.4112 0.6862; 0.6875 0.4148 0.9246; 0.6358 0.6414 0.1261; 0.6187 0.6421 0.3720; 0.6365 0.6434 0.6318; 0.6091 0.6423 0.8680; 0.5656 0.9088 0.1823; 0.6836 0.9108 0.4325; 0.5630 0.8978 0.6834; 0.6834 0.9147 0.9314; 0.8820 0.1121 0.1250; 0.8691 0.1041 0.3764; 0.8840 0.1094 0.6251; 0.8642 0.1092 0.8728; 0.8161 0.3517 0.1829; 0.9355 0.3362 0.4372; 0.8130 0.3486 0.6862; 0.9365 0.3372 0.9351; 0.8800 0.6028 0.1284; 0.8636 0.5990 0.3718; 0.8774 0.5996 0.6257; 0.8592 0.5986 0.8707; 0.8179 0.8399 0.1866; 0.9364 0.8348 0.4335; 0.8151 0.8417 0.6779; 0.9340 0.8375 0.9292"}}, "notes_on_the_results": {"doubts": ["Of the Hf and Zr that could have eight bonds in the tetragonal cell, fewer keep them in r²SCAN (50%) than in r²SCAN+rVV10 (83%). So that cell has distorted there, and part of the difference between the functionals is one of structure."]}, "run_times": ["one phase's search with PET-MAD, and its r²SCAN+rVV10 relaxations in our DFT code, 3 runs (96 atoms): 256 to 369 s each on 4 vCPUs (AMD EPYC).", "one phase's search with PET-MAD, and its r²SCAN+rVV10 relaxations in our DFT code, 17 runs (96 atoms): 112 to 755 s each on 8 vCPUs (AMD EPYC).", "tighter r²SCAN+rVV10 relaxations of the phases in our DFT code, 15 runs (96 atoms): 64 to 177 s each on 8 vCPUs (AMD EPYC, Intel Xeon).", "r²SCAN+rVV10 single points in our DFT code, with a search for lower electronic states and Bader charges (96 atoms): 1,291 s on 8 vCPUs (AMD EPYC).", "the phases, bands and saddle relaxed again in r²SCAN, in our DFT code, with steps from PET-MAD (96 atoms): 1,487 s on 8 vCPUs (AMD EPYC).", "tighter r²SCAN relaxations of the phases in our DFT code (96 atoms): 415 s on 8 vCPUs (AMD EPYC 9755).", "r²SCAN single points in our DFT code, with a search for lower electronic states (96 atoms): 1,135 s on 8 vCPUs (AMD EPYC 9755).", "the phases, bands and saddle relaxed again in PBEsol, in our DFT code, with steps from PET-MAD (96 atoms): 1,679 s on 8 vCPUs (AMD EPYC 9755).", "tighter PBEsol relaxations of the phases in our DFT code (96 atoms): 294 s on 8 vCPUs (AMD EPYC 9755).", "PBEsol single points in our DFT code, with a search for lower electronic states (96 atoms): 236 s on 8 vCPUs (AMD EPYC).", "the phases, bands and saddle relaxed again in LDA, in our DFT code, with steps from PET-MAD (96 atoms): 1,219 s on 8 vCPUs (AMD EPYC).", "tighter LDA relaxations of the phases in our DFT code (96 atoms): 271 s on 8 vCPUs (AMD EPYC 9755).", "LDA single points in our DFT code, with a search for lower electronic states (96 atoms): 234 s on 8 vCPUs (AMD EPYC 9755).", "HSE06 single points in our DFT code, with a search for lower electronic states, 2 runs (96 atoms): 78 s each on one H100.", "r²SCAN+rVV10 single points in our DFT code, with a search for lower electronic states, 3 runs (96 atoms): 128 to 170 s each on 16 vCPUs (AMD EPYC)."]}